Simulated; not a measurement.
{"formula": "Cu2Ag5", "space_group": "I4/mmm", "property": "plasma frequency and Fermi velocity", "method": {"name": "r²SCAN", "program": "The DFT code and BoltzTraP2 26.3.1", "known_error": "In our tests on 28 metals, its plasma frequencies missed the measured ones by 13% in the median and were mostly too high, most of all in the magnets Fe and FeSn, at 1.7 and 2.6 times the measured."}, "notes": ["BoltzTraP2 interpolated the bands from 1218 irreducible k-points. The sums over the Fermi surface are at 300 K, without spin–orbit coupling. The plasma frequency is Drude's, unscreened. All electrons are taken to have one mean free path λ, which isn't calculated. Correlations that make electrons heavier are left out.", "The remaining notes are on the crystal's structure and ground state.", "Another structure of this formula, one from OQMD in space group I4/mmm too but with its atoms arranged differently, lies 26 meV per atom below the crystal."], "structure": {"cell": {"a": 2.854, "c": 26.869}, "sites": [["Cu", "4e", 0, 0, 0.4339], ["Ag", "2a", 0, 0, 0], ["Ag", "4e", 0, 0, 0.1323], ["Ag", "4e", 0, 0, 0.2892]], "relaxed_in": "r²SCAN", "starting_structure": "a calculated one from the Open Quantum Materials Database"}, "values": {"plasma_frequency_eV": 8.46, "rms_fermi_velocity_1e5_m_per_s": 12.7, "resistivity_times_mean_free_path_1e-16_ohm_m2": 9.03, "lowest_plasma_frequency_eV": 8.25, "highest_plasma_frequency_eV": 8.86, "resistivity_times_mean_free_path_along_best_axis_1e-16_ohm_m2": 9.0, "resistivity_times_mean_free_path_along_worst_axis_1e-16_ohm_m2": 9.08}, "ground_state": {"method": "r²SCAN", "program": "dft", "energy_above_hull_meV_per_atom": 72, "magnetic_order": "none"}, "notes_on_the_results": {"notes": ["The plasma frequency is 8.25 eV in the ab plane and 8.86 along c, with a root mean square of 8.46. On their own k-mesh, these sums have 0.27 states per eV and atom at the Fermi level.", "The resistivity times λ is 9.00 × 10⁻¹⁶ Ω m² in the ab plane and 9.08 along c, with a harmonic mean of 9.03."]}, "run_times": {"this_property": ["r²SCAN single point with band energies, 2 runs (7 atoms, 400 k-points): 17 s (bands at 80 k-points) and 20 s (bands at 198 k-points) on 4 vCPUs (Intel Xeon).", "r²SCAN single point with band energies, 6 runs (7 atoms, 400 k-points): from 11 s (bands at 609 k-points) to 20 s (bands at 461 k-points) on 16 vCPUs (Intel Xeon), summing to 86 s.", "BoltzTraP2, band interpolation and Boltzmann transport, 4 runs (7 atoms, 7 bands): from 9 s (80 irreducible k-points) to 19 s (1,218 irreducible k-points) on 4 vCPUs (AMD EPYC), summing to 48 s.", "Together these used 29 vCPU-minutes."]}}